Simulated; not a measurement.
{"formula": "TlCl", "space_group": "Pm-3m", "property": "the elastic constants, and the bulk, shear and Young's moduli", "method": {"name": "small strains, starting from the crystal as relaxed in r²SCAN", "program": "our DFT code", "run_in": "r²SCAN", "as_run": ["Our DFT code strained the relaxed crystal, in r²SCAN."], "in_general": "The cell is strained slightly along each independent direction, its atoms are relaxed, and the elastic constants are read from the stresses, in the ground state's own method and magnetic order. The moduli are Hill's means for a dense polycrystal at 0 K. They say how a perfect crystal gives at first, and nothing of when it yields or breaks. Our DFT code, VASP or ABINIT gives the forces and stresses, and our own scripts fit the constants to them. Outside our DFT code they also relax the atoms, and they correct VASP's stress for its cutoff."}, "notes": ["Our DFT code strained the relaxed crystal, in r²SCAN."], "structure": {"cell": {"a": 3.839}, "sites": [["Tl", "1a", 0, 0, 0], ["Cl", "1b", 0.5, 0.5, 0.5]], "relaxed_in": "r²SCAN", "starting_structure": "a measured one from the Crystallography Open Database"}, "values": {"bulk_modulus_in_GPa": 28, "shear_modulus_in_GPa": 11, "Young's_modulus_in_GPa": 30}, "notes_on_the_results": {"notes": ["Elastic constants in GPa (atoms relaxed under strains of about 1%): C₁₁ = 47.2, C₁₂ = 18.6, C₄₄ = 9.5.", "A polycrystal, by Hill's mean: bulk modulus 28.1 GPa, shear modulus 11.2 GPa, Young's modulus 29.7 GPa, Poisson's ratio 0.32."]}, "run_times": {"this_calculation": ["Our DFT code, r²SCAN relaxation in a fixed cell for the elastic constants, 2 runs (2 atoms, 500 k-points, 1 step): 3 s each on 4 vCPUs (Intel Xeon)."]}}